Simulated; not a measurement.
{"what": "the Ti 2p, N 1s and O 1s XPS lines at a defect", "defect": "Ti in place of Hf", "place": "2.1 Å from the electrode's outer plane at interface 1", "stack": "amorphous HfO₂ and amorphous SiO₂ between TiN(001) electrodes with 1.7 more O per nm²", "series": ["XPS lines: Impurities in place of the oxide's cation at interface 1, in a stack of amorphous HfO₂ and amorphous SiO₂ between TiN(001) electrodes with 1.7 more O per nm², by the element"], "model": "The clean cell has 311 atoms and an area of 116 Å², with sides of 10.8 and 10.8 Å. It repeats the electrode and the oxide with no vacuum, so it's a shorted capacitor with two interfaces, whose outer planes of metal are 23.0 Å apart. The amorphous HfO₂ lies at interface 1 and reaches 12.2 Å from it, and the amorphous SiO₂ at interface 2. The electrode is 5 atomic planes of rock-salt TiN(001). It has r²SCAN's lattice. The oxide has 2 O atoms beyond its formula for each interface. So thin a glass lies partly in layers along the electrodes. The clean stack has fields of its own, which a charged defect feels: its bands fall towards the boundary between the oxides from both sides, by about 1.2 eV through the SiO₂. The learned potential PET-MAD melted the oxide and cooled it over 19 ps to its bulk's density, with springs that kept the electrode whole, the silica fully bonded and the layers from mixing. r²SCAN took the lowest of 3 such stacks, tried 56 local disturbances on it (none of the last round lowered it by over 0.06 eV), and relaxed its atoms and period. It is one model, and a real interface has many structures. A barrier comes from a straight line through the oxide's inner potentials, extended towards the metal, though in a glass they can bend. ", "method": "XPS binding energies by ΔSCF in VASP 6.6.1, with plane waves to 420 eV and PAW potentials, in the meta-GGA r²SCAN, the meta-GGA LAK and the GGA PBEsol, each self-consistent. A binding energy is the total energy with one core electron taken from one atom, less the ground state's, with the atoms held. The valence electrons relax about the hole. The hole is spherical and has no spin, and the other core electrons are frozen, so there are no multiplets, spin–orbit splittings, satellites or widths. The structures were relaxed beforehand in our DFT code's r²SCAN. The runs have the one k-point (¼, ¼, 0), 0.2 eV of Gaussian smearing and no spin. The electron goes to the Fermi level, so the cell stays neutral. The hole's periodic images are removed by this study's own model of a Gaussian charge between grounded plates, with the oxide's calculated optical permittivity. The metal's electrons screen the hole, partly on its own atom, whose gain is counted in the bands within about 1 eV of the Fermi level. Holes are made only in the metal and within about 5.5 Å of it, since in so small a cell a further one and its images can pull the oxide's conduction band down to the Fermi level. The defect has the lowest form that a search found near its site, from starts that were built by rule or proposed by learned potentials. It's named as it was built, and its bonds show what it became. Only a few of the added and near atoms have a hole. Most near ones were picked for a bond to an added atom or for the largest change of their potential in our DFT code, so they aren't typical. The Fermi level sets its charge. Its own images are removed by that model too, with the static permittivity and a charge that is fitted to the far atoms' levels. The PAW files are Hf_sv_GW, N, O, Si_GW and Ti_sv. Where mixing didn't settle, a run went on by direct minimisation, and any error from FEXCP is that first try's.", "known_errors": "Against measurements, this study's HSE06 values (r²SCAN's at metals) were off on average by 0.32 eV (28.4%) in 55 shifts of atoms at interfaces or defects (with the right sign in 50 of the 51 of 0.3 eV or more), 0.33 eV (12.1%) in 16 shifts between layers (with the right sign in 16 of the 16 of 0.3 eV or more) and 0.42 eV (42% of a typical shift of 1 eV) in 38 lines counted from another element's or from a metal's Fermi level. Our marks are 25% with nine right signs in ten for each of the first two groups, and 0.5 eV for the third. By those, the first misses. Without GeO₂'s values, whose miss led us to change Ge's PAW file, the first group was 0.29 eV (26.6%) off, and the first misses. 49 more measured values have no calculated one. A measured peak's assignment to a bonding is itself often inferred, and some were measured on another shell, as Ga's and Ge's 3d. Of the shifts in the first two groups, O's 12 were 0.50 eV (32.1%) off. As a test of the frozen core, HSE06's shifts between gas molecules were set against all-electron ΔSCF in PySCF: Ti 2p was, in one shift, 0.29 eV (7%) too large; N 1s was, on average over 5 shifts, 0.07 eV (2%) off; O 1s was, on average over 15 shifts, 0.02 eV (1%) off. The oxide's binding energies include this model's interface dipole, and are probably too high: against 18 measurements, such stacks' barriers for electrons in our DFT code's HSE06 were 0.8 eV off on average (25%) with oxidised interfaces and 1.3 eV (42%) with stoichiometric ones, mostly too low. In r²SCAN, in two stacks on Ru, a 4 × 4 mesh of k-points lowered the metal's line by 0.12 to 0.13 eV, which can be most of a metal atom's shift, and six of the oxide's by up to 0.06 eV (6% of a shift of 1 eV). In four stacks, twice the area moved eight of the oxide's lines by −0.07 to +0.12 eV. It raised most those whose hole draws part of an electron into the oxide, as happens where the barrier is low. ", "notes": ["With the defect, 25 bonds beyond the defect's own atoms have formed or broken, so the changes include a rearrangement of the stack.", "The clean stack has fields of its own, which a charged defect feels: its bands fall towards the boundary between the oxides from both sides, by about 1.2 eV through the SiO₂. ", "A hole within 3.5 Å of the metal can take much of an electron from it. Its value is then that of this well-screened state, which lies up to about 1 eV under the poorly screened one, may hold only part of the line's intensity, and doesn't count in a mean line. That is so in r²SCAN, LAK and PBEsol for Ti312 with the defect."], "conventions": "A shift is positive where the binding energy is higher, and counts from a layer's mean line in the clean stack: Ti 2p and N 1s from that of the electrode and O 1s from that of the amorphous HfO₂. A mean line is that of the layer's regular inner atoms, with their mean initial state and the mean screening of up to three of them. In the oxide they are those 3 to 5.5 Å from the metal, which screens them more than it would a thick film, and so unevenly that this zero is uncertain by a few tenths of an eV. A shift's initial-state part is that of the core's Kohn–Sham level in the ground state, and its final-state part is the rest, which comes from how the hole is screened. Each binding energy is calculated as a difference from the same line in a gas, and put on an absolute scale by the measured Ti 2p₃/₂ at 465.4 eV in TiCl₄ (as given in Kahk, Faraday Discuss., 236, 364, 2022), N 1s at 405.56 eV in NH₃ (as given in Huang, J. Chem. Theory Comput., 20, 7990, 2024) and O 1s at 539.9 eV in H₂O (as given in Huang, J. Chem. Theory Comput., 20, 7990, 2024). A shift uses no measured value. Bader charges are our DFT code's, in r²SCAN, without the hole. Atoms keep their numbers in the clean stack. A depth counts from the plane that divides two layers, which an interface's own atoms can lie on either side of. Added atoms follow the last. A change is an atom's binding energy with the defect, less its own in the clean stack. Places in Å count from the defect's centre, with z across the layers.", "mean_lines_of_the_clean_stack": [{"line": "Ti 2p", "layer": "electrode", "inner_atoms": 13, "of_which_a_hole_counts_in_the_mean": 1, "shift_eV": "the zero", "Ti 2p₃/₂ binding energy from the Fermi level, eV": {"r²SCAN": 455.13, "LAK": 455.0, "PBEsol": 455.57}, "standard_deviation_of_their_initial_state_shifts_in_PBEsol_eV": 0.04}, {"line": "N 1s", "layer": "electrode", "inner_atoms": 13, "of_which_a_hole_counts_in_the_mean": 1, "shift_eV": "the zero", "N 1s binding energy from the Fermi level, eV": {"r²SCAN": 397.18, "LAK": 397.12, "PBEsol": 397.4}, "standard_deviation_of_their_initial_state_shifts_in_PBEsol_eV": 0.04}, {"line": "O 1s", "layer": "amorphous HfO₂", "inner_atoms": 14, "of_which_a_hole_counts_in_the_mean": 3, "shift_eV": "the zero", "O 1s binding energy from the Fermi level, eV": {"r²SCAN": 531.36, "LAK": 531.4, "PBEsol": 531.33}, "standard_deviation_of_their_initial_state_shifts_in_PBEsol_eV": 0.29, "part of the line that is screening by the other layers, in the continuum model, eV": -0.28}, {"line": "O 1s", "layer": "amorphous SiO₂", "inner_atoms": 12, "of_which_a_hole_counts_in_the_mean": 3, "shift_eV": {"r²SCAN": 1.3, "LAK": 1.36, "PBEsol": 1.25}, "O 1s binding energy from the Fermi level, eV": {"r²SCAN": 532.67, "LAK": 532.76, "PBEsol": 532.59}, "standard_deviation_of_their_initial_state_shifts_in_PBEsol_eV": 0.3, "part of the line that is screening by the other layers, in the continuum model, eV": -0.7}], "the_same_atoms_in_the_clean_stack": [{"atom": "N112", "place": "in the electrode's outer plane at interface 1", "bonds_angstrom": {"Ti116": 2.067, "Ti124": 2.154, "Ti117": 2.168, "Ti123": 2.168, "Ti94": 2.181, "Hf140": 2.541}, "bader_charge": -1.78, "N 1s shift, eV": {"r²SCAN": -0.33, "LAK": -0.34, "PBEsol": -0.31}, "parts_of_PBEsol's_shift_eV": {"initial_state": -0.26, "final_state": -0.05}, "N 1s binding energy from the Fermi level, eV": {"r²SCAN": 396.85, "LAK": 396.78, "PBEsol": 397.09}}, {"atom": "O233", "place": "4.0 Å into the amorphous HfO₂ from the electrode's outer plane at interface 1", "bonds_angstrom": {"Hf227": 2.02, "Hf199": 2.129, "Hf140": 2.18}, "bond_angles_degrees": [91, 129, 138], "bader_charge": -1.34, "O 1s shift, eV": {"r²SCAN": -0.57, "LAK": -0.58, "PBEsol": -0.55}, "parts_of_PBEsol's_shift_eV": {"initial_state": -0.5, "final_state": -0.05}, "O 1s binding energy from the Fermi level, eV": {"r²SCAN": 530.79, "LAK": 530.82, "PBEsol": 530.78}, "its_gain_of_electrons_with_the_hole_in_r²SCAN": 0.0}], "with_the_defect": [{"place": "2.1 Å into the amorphous HfO₂ from the electrode's outer plane at interface 1", "new_bonds_angstrom": {"N112–Ti312": 2.0, "O134–Hf227": 2.31, "Hf137–O178": 2.33, "Hf137–O233": 2.15, "O142–Hf216": 2.19, "Hf148–O198": 2.37, "O150–Hf220": 2.22, "O154–Hf218": 2.29, "O165–Ti312": 1.99, "O166–Hf227": 2.25, "O166–Ti312": 2.14, "O179–Hf196": 2.28, "O179–Hf200": 2.21, "Hf200–O202": 2.43, "O213–Ti312": 2.03, "O217–Ti312": 2.06, "O219–Ti312": 1.92, "Hf235–O285": 2.8}, "broken_bonds_angstrom": {"Hf133–O141": 3.28, "O134–Hf220": 3.43, "Hf136–O142": 4.11, "Hf137–O155": 3.33, "O145–Hf235": 3.56, "Hf149–O198": 3.35, "O166–Hf195": 3.22, "O179–Hf227": 3.98, "O183–Hf200": 3.32, "O189–Hf218": 2.85, "O192–Hf204": 3.29, "O203–Hf227": 3.57, "O209–Hf235": 3.18}, "atoms_with_a_hole": [{"atom": "Ti312", "which": "added", "place": "2.1 Å into the amorphous HfO₂ from the electrode's outer plane at interface 1", "bonds_angstrom": {"O219": 1.923, "O165": 1.989, "N112": 2.0, "O213": 2.031, "O217": 2.056, "O166": 2.142}, "bader_charge": 2.14, "Ti 2p shift, eV": {"r²SCAN": 0.86, "LAK": 0.87, "PBEsol": 0.75}, "parts_of_PBEsol's_shift_eV": {"initial_state": 1.06, "final_state": -0.31}, "Ti 2p₃/₂ binding energy from the Fermi level, eV": {"r²SCAN": 455.98, "LAK": 455.87, "PBEsol": 456.32}, "its_gain_of_electrons_with_the_hole_in_r²SCAN": 1.39}, {"atom": "N112", "which": "bonded to the added Ti", "place": "in the electrode's outer plane at interface 1", "bonds_angstrom": {"Ti312": 2.0, "Ti94": 2.092, "Ti116": 2.106, "Ti124": 2.174, "Ti123": 2.18, "Ti117": 2.209}, "bader_charge": -1.81, "N 1s shift, eV": {"r²SCAN": 0.16, "LAK": 0.16, "PBEsol": 0.15}, "parts_of_PBEsol's_shift_eV": {"initial_state": 0.1, "final_state": 0.05}, "N 1s binding energy from the Fermi level, eV": {"r²SCAN": 397.34, "LAK": 397.28, "PBEsol": 397.55}, "change_eV": {"r²SCAN": 0.49, "LAK": 0.5, "PBEsol": 0.47}, "parts_of_PBEsol's_change_eV": {"initial_state": 0.37, "final_state": 0.1}}, {"atom": "O233", "which": "3.6 Å from the defect's centre", "place": "4.5 Å into the amorphous HfO₂ from the electrode's outer plane at interface 1", "bonds_angstrom": {"Hf227": 2.056, "Hf199": 2.098, "Hf137": 2.152}, "bond_angles_degrees": [101, 110, 143], "bader_charge": -1.34, "O 1s shift, eV": {"r²SCAN": -0.19, "LAK": -0.19, "PBEsol": -0.17}, "parts_of_PBEsol's_shift_eV": {"initial_state": -0.15, "final_state": -0.02}, "O 1s binding energy from the Fermi level, eV": {"r²SCAN": 531.17, "LAK": 531.22, "PBEsol": 531.16}, "its_gain_of_electrons_with_the_hole_in_r²SCAN": 0.0, "change_eV": {"r²SCAN": 0.38, "LAK": 0.39, "PBEsol": 0.38}, "parts_of_PBEsol's_change_eV": {"initial_state": 0.36, "final_state": 0.02}}], "near_atoms_angstrom": {"Ti312": [0.0, 0.0, 0.0], "O219": [0.49, -1.86, 0.03], "O165": [-1.95, -0.39, -0.05], "N112": [-0.02, 0.03, -2.0], "O213": [1.94, 0.59, 0.07], "O217": [-0.48, 2.0, 0.05], "O166": [-0.25, 0.15, 2.12], "Ti116": [2.04, 0.46, -2.08], "Ti123": [0.38, -2.11, -2.07], "Ti124": [-2.14, -0.44, -2.1], "Ti117": [-0.44, 2.2, -2.09], "Hf199": [2.38, -2.02, 0.61], "Hf156": [1.25, 2.88, 0.75], "Hf205": [-2.75, 1.73, 0.41], "N111": [2.5, -1.63, -1.91], "Hf195": [-2.76, -1.74, 1.44], "N113": [-2.52, 1.68, -1.94], "O233": [2.43, -1.01, 2.45]}, "PBEsol's initial-state changes of the near atoms' lines, with no hole, eV": {"O219 1s": 0.17, "O165 1s": 0.12, "N112 1s": 0.37, "O213 1s": 0.25, "O217 1s": 0.03, "O166 1s": 0.11, "Ti116 2p": -0.04, "Ti123 2p": -0.07, "Ti124 2p": -0.02, "Ti117 2p": -0.09, "Hf199 4f": 0.06, "Hf156 4f": -0.28, "Hf205 4f": -0.07, "N111 1s": -0.11, "Hf195 4f": -0.16, "N113 1s": -0.03}}], "agreement_of_the_functionals_on_the_changes": {"margin": 0.1, "all methods": {"on_each_atom's_sign": {"agree": 2, "disagree": 0}, "on_each_pair's_order": {"agree": 0, "disagree": 0, "too_close_to_tell": 1}}, "LAK against r²SCAN": {"on_each_atom's_sign": {"agree": 2, "disagree": 0}, "on_each_pair's_order": {"agree": 1, "disagree": 0}, "mean_difference": 0.01, "mean_absolute_difference_as_percent_of_the_mean_size": 2.3, "mean_absolute_difference_in_changes_between_atoms_as_percent_of_their_mean_size": 0.0}, "PBEsol against r²SCAN": {"on_each_atom's_sign": {"agree": 2, "disagree": 0}, "on_each_pair's_order": {"agree": 0, "disagree": 0, "too_close_to_tell": 1}, "mean_difference": -0.01, "mean_absolute_difference_as_percent_of_the_mean_size": 2.3, "mean_absolute_difference_in_changes_between_atoms_as_percent_of_their_mean_size": 18.2}}, "median minutes for one hole on 32 CPUs, with each functional starting from the last one's orbitals": {"PBEsol": 24.1, "r²SCAN": 12.1, "LAK": 12.9}, "run_times": ["single points of the ground state in VASP, in PBEsol, then r²SCAN, then LAK, 2 runs (311 atoms): 2,135 to 3,075 s each on 32 vCPUs (AMD EPYC).", "single points with a core hole in VASP, in PBEsol, then r²SCAN, then LAK, 13 runs (311 atoms): 1,679 to 6,533 s each on 32 vCPUs (AMD EPYC, Intel Xeon)."]}